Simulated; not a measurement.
{"subject": "A step of wet etching: the Si–Si bond of Si(SiH₃)₂(OH)–SiH₃, attacked in water by HF with acetic acid, with 3 further water molecules", "context": "The cluster is a free molecule that stands for one site of silicon, with no lattice to hold it. The etchant is met in HF diluted with acetic acid. Clusters and etchants are crossed systematically, so this needn't be a workable etch, and one step's rate isn't a film's etch rate.", "cluster_smiles": "O[Si:1]([SiH3])([SiH3])[SiH3:2]", "etchant_smiles": "[FH:3].CC(O)=O", "numbered_atoms": "1 is the centre, 2 leaves it, and 3 or an atom like it attacks. Protons on N, O, S and halogens are free to move, so the names are of the starting forms.", "total_charge": 0, "method": {"search": "A learned potential (OrbMol-v2), with a correction for the solvent that we fitted to DFT, searched at random for the complexes, intermediates and saddles, with protons passing directly or by way of the other molecules. It kept only paths on which the named etchant breaks the named bond, though a water may bind the centre too, and which leave the cluster's other bonds whole. So an attack by another of the molecules, on another bond or on a capping group may be faster. Most of that search ran on a quicker network that we taught to copy the potential, which then refined the lowest. All structures are closed shells, so no path by way of radicals, or of the solid's own electrons and holes, was searched.", "structures_and_vibrations": "B3LYP-D4 in PySCF, in a C-PCM continuum of water with SMD's radii (but at least 2 Å for metals), then converged the lowest candidates, followed each saddle downhill to both its ends by relaxations in short steps, and gave the vibrations, by differences of its forces. Its basis is def2-SVP on H to F, and def2-TZVP on heavier atoms without the main groups' f functions, with diffuse functions on N, chalcogens and halogens. Every structure, vibration and energy here is from DFT or beyond. ", "energies": "Final energies are single points by PySCF, in the def2-TZVPD basis with density fitting, in SMD's continuum of water at 25 °C, with SMD18's radii for Br and I and at least 2 Å for each metal. Elements past Kr have def2's scalar-relativistic core potentials, and there is no other relativity, no spin–orbit coupling and no counterpoise correction. The second continuum is C-PCM, with 1.2 times the van der Waals radii (1.32 Å for H, and at least 2.4 Å for metals) and no surface tensions. The values in a vacuum are on the same structures. There most ions with two or more negative charges don't bind their last electrons, which only the basis holds in. CCSD(T) is a composite estimate of its basis limit in a vacuum, with ωB97M-V's solvation energy added: Hartree–Fock in quadruple zeta, MP2's correlation extrapolated from triple and quadruple zeta (both by PySCF), and Psi4's DLPNO-CCSD(T) less its local MP2 in triple zeta, with its normal cut-offs, but for a tight one on pairs and looser ones on triples. The bases are jun-cc-pV(n+d)Z for H, B to F and Al to Cl, cc-pwCVnZ for the d block, and aug-cc-pwCVnZ less its highest diffuse shell for the heavier p block, with core potentials from Cu on. The d block's outer cores and the heavier p block's d shells are correlated, and other cores are frozen. On 14 small reactions of ours, the local approximation was 0.014 eV (0.6% of their mean size) from canonical CCSD(T) on average, and at most 0.04 eV (3%), and bound every complex a little too weakly.", "charges_and_bond_orders": "Charges, Wiberg's bond orders (both in intrinsic atomic orbitals) and frontier levels are ωB97M-V's in SMD. Atoms are numbered by their lines in that point's own structure, and angles are in degrees.", "free_energies": "A free energy adds to each method's energy the zero-point and thermal terms of a rigid rotor and harmonic oscillator, with Grimme's free-rotor entropy for soft modes, at 1 mol/L. Each state is the lowest arrangement that was found for it, with no symmetry number or entropy of conformers, so values are for one bond. Changes of conformer and of hydrogen bonds, the moves of protons away from an intermediate's centre or within the reactants' and products' complexes, and a metal's uptake of water are all taken to be fast.", "barriers_and_rates": "The barrier is the largest rise in free energy along the path, from the separate reactants, their complex, or any intermediate that is reached before that rise's top. B3LYP-D4, with estimated thermal terms, judges which minima off the path are so reached. But where such a minimum seemed deep enough to raise the barrier, and its way in lay within about 30 kJ/mol of that top, ωB97M-V at 25 °C settles it for all methods. Every method's barrier is along the path that is lowest by ωB97M-V, which needn't be its own lowest. Rates are Eyring's, with no tunnelling or recrossing. The continuum is that of pure water at 25 °C at every temperature, which is a rough stand-in for a hot or concentrated bath, and its own entropy is counted in the energy. Bringing molecules together costs a gas's entropy here, so a barrier from the separate reactants probably grows too fast with temperature, by roughly 15 kJ/mol in 100 K, and these rates give no reliable activation energy."}, "known_errors": "These calculations missed their check against measurements, in every method. On 31 measured rates of molecules in water, ωB97M-V's barriers are 13 kJ/mol (17%) off on average, which is over a hundredfold in rate. It orders 49 of 53 clearly different pairs of molecules' rates rightly, but its differences are about as far off as the measured ones are large. Against 19 etch rates of Si, Ge and their compounds, each taken as one site's barrier, it's 27 kJ/mol (30%) off, and orders only 16 of 21 clear pairs rightly, so it doesn't predict selectivities. Its 22 activation energies are 30 kJ/mol (51%) too low on average. No molecule tested an oxidation, fluoride's attack on Si, or any bond of Si or Ge but Si–O, and nothing tested HfO₂, ZrO₂, a low-k film or any III–V compound but AlN. For Si–Si and Si–H bonds, ωB97M-V's barriers are 4 kJ/mol (5%) off on average against five etch rates of silicon, in baths with no oxidant. In our own tests, three new searches in place of the one, with an earlier and less thorough way of following them up, moved 102 barriers by 4 kJ/mol (6%) on average, 13 of them by over 10, and by at most 26. Converging and vibrating the structures again in a triple-zeta basis on every atom moved 21 smaller cases' barriers by 1.2 kJ/mol (1.4%) on average, and by at most 4. The forces leave out the grid's response. Adding it, on a finer grid, moved 34 structures' free energies by 0.3 kJ/mol on average (0.4% of a typical barrier), and by at most 3.", "separate_reactants": {"about": "The zero of every level is the cluster alone at 1 mol/L, and the etchant together with its waters at 1 mol/L, each in the continuum. That leaves out the coming together of C₂H₄O₂ and HF from a dilute bath, whose free energy is +5 kJ/mol by ωB97M-V at 1 mol/L, from three waters round each.", "cluster": {"centre": "Si2", "centre's_charge": 0.52, "centre's_neighbours": [{"atoms": "Si2–Si5", "group": "SiH₃, which leaves", "length_ang": 2.355, "bond_order": 0.95, "charge": 0.36}, {"atoms": "Si2–O1", "group": "OH", "length_ang": 1.682, "bond_order": 0.74, "charge": -0.9, "hydrogen_bonds_accepted": 0, "angle_from_the_leaving_atom": 111}, {"atoms": "Si2–Si3", "group": "SiH₃", "length_ang": 2.348, "bond_order": 0.97, "charge": 0.39, "angle_from_the_leaving_atom": 110}, {"atoms": "Si2–Si4", "group": "SiH₃", "length_ang": 2.355, "bond_order": 0.95, "charge": 0.36, "angle_from_the_leaving_atom": 109}], "highest_filled_eV": -9.275, "lowest_empty_eV": 0.667}, "etchant_with_its_waters": {"molecules": "C₂H₄O₂ + HF + 3 H₂O", "highest_filled_eV": -10.749}}, "mechanism": "associative: the centre takes a new group, and the bond breaks afterwards", "lowest_path_found": [{"point": "the reactants' complex", "molecules": "Si₄H₁₀O + C₂H₄O₂ + F⁻ + H₃O⁺ + 2 H₂O", "free_energy_at_25_C_kJ_per_mol": {"ωB97M-V": 27.0, "PBE0-D3(BJ)": 18.0, "r²SCAN-D4": 17.2, "LC-ωPBE-D3(BJ)": 22.4, "ωB97M-V in C-PCM": 33.2}, "energy_without_thermal_terms_by_ωB97M-V_kJ_per_mol": -35.2, "centre": "Si2", "centre's_charge": 0.5, "centre's_neighbours": [{"atoms": "Si2–Si5", "group": "SiH₃, which leaves", "length_ang": 2.355, "bond_order": 0.95, "charge": 0.36}, {"atoms": "Si2–O1", "group": "OH", "length_ang": 1.676, "bond_order": 0.74, "charge": -0.89, "hydrogen_bonds_accepted": 1, "angle_from_the_leaving_atom": 111}, {"atoms": "Si2–Si3", "group": "SiH₃", "length_ang": 2.349, "bond_order": 0.98, "charge": 0.39, "angle_from_the_leaving_atom": 110}, {"atoms": "Si2–Si4", "group": "SiH₃", "length_ang": 2.355, "bond_order": 0.95, "charge": 0.35, "angle_from_the_leaving_atom": 109}], "imaginary_modes_counted_as_real_per_cm": ["33i"]}, {"point": "saddle 1", "what": "Between the two ends of its descents, Si2–F6 forms.", "unstable_mode_per_cm": "110i", "that_mode_mostly_changes": ["Si2–F6"], "free_energy_at_25_C_kJ_per_mol": {"ωB97M-V": 67.4, "PBE0-D3(BJ)": 68.9, "r²SCAN-D4": 63.6, "LC-ωPBE-D3(BJ)": 70.3, "ωB97M-V in C-PCM": 77.8}, "energy_without_thermal_terms_by_ωB97M-V_kJ_per_mol": 2.4, "centre": "Si2", "centre's_charge": 0.63, "centre's_neighbours": [{"atoms": "Si2–Si5", "group": "SiH₃, which leaves", "length_ang": 2.395, "bond_order": 0.88, "charge": 0.26}, {"atoms": "Si2–O1", "group": "OH", "length_ang": 1.71, "bond_order": 0.68, "charge": -0.86, "hydrogen_bonds_accepted": 1, "angle_from_the_leaving_atom": 94}, {"atoms": "Si2–Si3", "group": "SiH₃", "length_ang": 2.346, "bond_order": 0.94, "charge": 0.37, "angle_from_the_leaving_atom": 102}, {"atoms": "Si2–Si4", "group": "SiH₃", "length_ang": 2.35, "bond_order": 0.94, "charge": 0.34, "angle_from_the_leaving_atom": 99}, {"atoms": "Si2–F6", "group": "F", "length_ang": 2.124, "bond_order": 0.2, "charge": -0.69, "hydrogen_bonds_accepted": 1, "angle_from_the_leaving_atom": 174}]}, {"point": "intermediate 1", "what": "an adduct", "molecules": "Si₄H₁₀OF⁻ + C₂H₄O₂ + H₃O⁺ + 2 H₂O", "free_energy_at_25_C_kJ_per_mol": {"ωB97M-V": 57.2, "PBE0-D3(BJ)": 58.5, "r²SCAN-D4": 53.0, "LC-ωPBE-D3(BJ)": 64.3, "ωB97M-V in C-PCM": 66.7}, "energy_without_thermal_terms_by_ωB97M-V_kJ_per_mol": -11.3, "centre": "Si2", "centre's_charge": 0.76, "centre's_neighbours": [{"atoms": "Si2–Si5", "group": "SiH₃, which leaves", "length_ang": 2.486, "bond_order": 0.79, "charge": 0.15}, {"atoms": "Si2–O1", "group": "OH", "length_ang": 1.735, "bond_order": 0.63, "charge": -0.83, "hydrogen_bonds_accepted": 1, "angle_from_the_leaving_atom": 93}, {"atoms": "Si2–Si3", "group": "SiH₃", "length_ang": 2.354, "bond_order": 0.93, "charge": 0.31, "angle_from_the_leaving_atom": 91}, {"atoms": "Si2–Si4", "group": "SiH₃", "length_ang": 2.354, "bond_order": 0.93, "charge": 0.33, "angle_from_the_leaving_atom": 90}, {"atoms": "Si2–F6", "group": "F", "length_ang": 1.819, "bond_order": 0.34, "charge": -0.64, "hydrogen_bonds_accepted": 1, "angle_from_the_leaving_atom": 176}]}, {"point": "saddle 2", "what": "Between the two ends of its descents, Si2–Si5 breaks and H31 moves from O12 to Si5.", "unstable_mode_per_cm": "52i", "that_mode_mostly_changes": ["Si2–Si5", "Si5–H31"], "free_energy_at_25_C_kJ_per_mol": {"ωB97M-V": 86.7, "PBE0-D3(BJ)": 92.5, "r²SCAN-D4": 87.6, "LC-ωPBE-D3(BJ)": 101.4, "ωB97M-V in C-PCM": 95.4}, "energy_without_thermal_terms_by_ωB97M-V_kJ_per_mol": 27.9, "centre": "Si2", "centre's_charge": 1.08, "centre's_neighbours": [{"atoms": "Si2–Si5", "group": "SiH₃, which leaves", "length_ang": 3.61, "bond_order": 0.08, "charge": -0.21}, {"atoms": "Si2–O1", "group": "OH", "length_ang": 1.657, "bond_order": 0.75, "charge": -0.86, "hydrogen_bonds_accepted": 1, "angle_from_the_leaving_atom": 83}, {"atoms": "Si2–Si3", "group": "SiH₃", "length_ang": 2.36, "bond_order": 0.94, "charge": 0.33, "angle_from_the_leaving_atom": 74}, {"atoms": "Si2–Si4", "group": "SiH₃", "length_ang": 2.367, "bond_order": 0.94, "charge": 0.34, "angle_from_the_leaving_atom": 74}, {"atoms": "Si2–F6", "group": "F", "length_ang": 1.653, "bond_order": 0.58, "charge": -0.6, "hydrogen_bonds_accepted": 0, "angle_from_the_leaving_atom": 175}], "other_changing_bonds": [{"atoms": "Si5–H31", "length_ang": 2.154, "bond_order": 0.25}, {"atoms": "O12–H31", "length_ang": 1.054, "bond_order": 0.62}]}, {"point": "the products' complex", "molecules": "Si₃H₇OF + C₂H₄O₂ + SiH₄ + 3 H₂O", "free_energy_at_25_C_kJ_per_mol": {"ωB97M-V": -85.9, "PBE0-D3(BJ)": -60.1, "r²SCAN-D4": -71.8, "LC-ωPBE-D3(BJ)": -71.1, "ωB97M-V in C-PCM": -81.1}, "energy_without_thermal_terms_by_ωB97M-V_kJ_per_mol": -141.3, "centre": "Si2", "centre's_charge": 1.11, "centre's_neighbours": [{"atoms": "Si2–Si5", "group": "SiH₄, which leaves", "length_ang": 4.509, "bond_order": 0, "charge": 0.57}, {"atoms": "Si2–O1", "group": "OH", "length_ang": 1.641, "bond_order": 0.8, "charge": -0.89, "hydrogen_bonds_accepted": 1}, {"atoms": "Si2–Si3", "group": "SiH₃", "length_ang": 2.36, "bond_order": 0.93, "charge": 0.33}, {"atoms": "Si2–Si4", "group": "SiH₃", "length_ang": 2.363, "bond_order": 0.94, "charge": 0.34}, {"atoms": "Si2–F6", "group": "F", "length_ang": 1.646, "bond_order": 0.59, "charge": -0.6, "hydrogen_bonds_accepted": 0}]}], "barrier": {"at_25_C_kJ_per_mol": {"ωB97M-V": 86.7, "PBE0-D3(BJ)": 92.5, "r²SCAN-D4": 87.6, "LC-ωPBE-D3(BJ)": 101.4, "ωB97M-V in C-PCM": 95.4}, "range_over_the_methods_kJ_per_mol": 14.7, "that_range_as_percent_of_ωB97M-V's_barrier": 17, "by_ωB97M-V_it_runs": "from the separate reactants to saddle 2", "its_parts_by_ωB97M-V_kJ_per_mol": {"energy_in_a_vacuum": 54.9, "the_continuum": -26.9, "zero_point_energy": 1.6, "thermal_enthalpy": -0.1, "minus_T_times_entropy": 57.3}, "the_same_rise_by_the_structures'_B3LYP-D4_kJ_per_mol": 102.4}, "rates": [{"celsius": 25, "barrier_by_ωB97M-V_kJ_per_mol": 86.7, "log10_of_the_rate_per_second_with_1_mol_per_L_of_etchant_with_its_parts_together": {"ωB97M-V": -2.4, "PBE0-D3(BJ)": -3.4, "r²SCAN-D4": -2.6, "LC-ωPBE-D3(BJ)": -5.0, "ωB97M-V in C-PCM": -3.9}}, {"celsius": 80, "barrier_by_ωB97M-V_kJ_per_mol": 97.6, "log10_of_the_rate_per_second_with_1_mol_per_L_of_etchant_with_its_parts_together": {"ωB97M-V": -1.6, "PBE0-D3(BJ)": -2.4, "r²SCAN-D4": -1.7, "LC-ωPBE-D3(BJ)": -3.7, "ωB97M-V in C-PCM": -2.8}}], "net_reaction": {"about": "That bond's reaction with the neutral reagent, between separate molecules in the continuum with no explicit water, each at 1 mol/L but for water, which is pure. Against eight measured equilibria, ωB97M-V's net reactions are 28 kJ/mol (109%) too favourable for the four in which HF replaces a borate's OH, and 6 (47%) off on average for the rest. Against the NBS tables (Wagman et al., J. Phys. Chem. Ref. Data 11, Suppl. 2, 1982), ωB97M-V in SMD hydrates a lone HF 14 kJ/mol (43%) too weakly, and a water 4 kJ/mol (16%) too strongly, which by itself makes the side with HF too high.", "smiles": "F + O[Si]([SiH3])([SiH3])[SiH3] >> O[Si](F)([SiH3])[SiH3] + [SiH4]", "free_energy_at_25_C_kJ_per_mol": {"ωB97M-V": -133.3, "PBE0-D3(BJ)": -108.3, "r²SCAN-D4": -126.1, "LC-ωPBE-D3(BJ)": -116.9, "CCSD(T)": -126.3, "ωB97M-V in C-PCM": -134.7}, "energy_without_thermal_terms_by_ωB97M-V_kJ_per_mol": -126.2}, "other_saddles_or_held_points": {"about": "These are the structures' own B3LYP-D4 energies, with no thermal terms, above the reactants' complex. None is on the paths above.", "list": [{"between": ["the reactants' complex", "an adduct"], "is_a_saddle": true, "energy_kJ_per_mol": 66.1, "changing_bonds_ang": ["O–H 1.06", "Si–O 2.89", "O–H 1.44"]}, {"between": ["the reactants' complex", "an adduct"], "is_a_saddle": true, "energy_kJ_per_mol": 74.1, "changing_bonds_ang": ["Si–F 2.58", "F–H 1.91"]}, {"between": ["the products' complex", "an intermediate with the bond broken and a new group on the centre"], "is_a_saddle": true, "energy_kJ_per_mol": 93.7, "changing_bonds_ang": ["Si–H 1.92", "O–H 1.07", "O–H 1.41", "O–H 1.17"]}, {"between": ["the products' complex", "an adduct"], "is_a_saddle": true, "energy_kJ_per_mol": 106.0, "changing_bonds_ang": ["O–H 1.48", "Si–Si 3.39", "Si–H 2.36", "O–H 1.04"]}, {"between": ["the reactants' complex", "the products' complex"], "is_a_saddle": true, "energy_kJ_per_mol": 108.3, "changing_bonds_ang": ["O–H 1.03", "Si–Si 3.75", "Si–H 2.26"]}]}, "starts_in_the_search": 8186, "series": ["Si–SiH₃, with OH or SiH₃ on the centre, in which what changes is the number of SiH₃ groups on the centre", "Si(OH)–SiH₃, with SiH₃ or GeH₃ on the centre, in which what changes is the number of GeH₃ groups on the centre", "M(OH) with three M′H₃ groups, one of which leaves, in which what changes is the elements M and M′", "Si(SiH₃)(OH)R–SiH₃, in which what changes is the group R on the centre", "Si(SiH₃)₂(OH)–SiH₃ with each etchant"], "structures_ang": {"the separate cluster": ["O 1.769 0.957 -0.796", "Si 0.400 0.199 -0.180", "Si 0.738 -2.098 -0.523", "Si 0.139 0.630 2.121", "Si -1.545 0.896 -1.312", "H 1.812 1.925 -0.749", "H 1.955 -2.570 0.191", "H -0.440 -2.839 0.001", "H 0.890 -2.403 -1.970", "H 1.317 0.153 2.893", "H -0.026 2.088 2.373", "H -1.073 -0.075 2.619", "H -1.761 2.358 -1.143", "H -2.724 0.178 -0.758", "H -1.449 0.602 -2.767"], "the reactants' complex": ["O 1.521 -0.385 1.319", "Si 2.259 0.209 -0.064", "Si 3.327 -1.608 -1.101", "Si 0.672 1.137 -1.536", "Si 3.842 1.862 0.490", "F -2.441 0.298 2.160", "C -3.520 0.715 -2.468", "C -3.156 0.137 -1.133", "O -3.031 1.036 -0.183", "O -2.995 -1.075 -0.954", "O -2.257 -1.993 1.365", "O -0.054 1.263 2.643", "O 0.188 -2.724 1.297", "H 0.939 0.252 1.834", "H 4.294 -2.255 -0.174", "H 2.340 -2.629 -1.541", "H 4.067 -1.116 -2.293", "H -0.317 0.114 -1.965", "H -0.061 2.260 -0.893", "H 1.365 1.659 -2.745", "H 4.901 1.316 1.381", "H 4.485 2.379 -0.748", "H 3.188 3.002 1.191", "H -2.300 -1.059 1.833", "H -3.550 -0.069 -3.234", "H -4.504 1.204 -2.392", "H -2.788 1.489 -2.744", "H -2.795 0.671 0.739", "H -2.527 -1.751 0.419", "H -1.272 -2.303 1.349", "H -0.013 2.156 2.268", "H -0.979 0.946 2.467", "H 0.729 -1.891 1.340", "H 0.445 -3.246 2.073"], "saddle 1": ["O -1.288 0.440 -0.384", "Si -1.572 1.616 0.824", "Si -2.711 3.581 0.238", "Si -0.073 1.786 2.627", "Si -3.311 0.347 1.875", "F -0.028 2.598 -0.255", "C 2.138 -3.823 -3.488", "C 1.898 -2.993 -2.265", "O 0.716 -3.185 -1.717", "O 2.733 -2.200 -1.821", "O 2.390 -0.762 0.307", "O 2.346 1.671 -0.307", "O 0.004 -1.748 0.414", "H -0.648 0.767 -1.038", "H -2.877 3.640 -1.242", "H -1.984 4.810 0.660", "H -4.077 3.657 0.832", "H 0.679 3.069 2.675", "H -0.787 1.642 3.929", "H 0.928 0.684 2.564", "H -3.877 1.084 3.047", "H -4.473 0.048 0.981", "H -2.865 -0.980 2.408", "H 2.357 0.263 0.062", "H 3.154 -3.667 -3.868", "H 1.978 -4.886 -3.249", "H 1.401 -3.546 -4.259", "H 0.530 -2.624 -0.904", "H 1.457 -1.067 0.548", "H 2.580 -1.293 -0.538", "H 2.871 2.194 0.319", "H 1.417 2.060 -0.281", "H -0.422 -2.192 1.164", "H -0.586 -0.991 0.143"], "intermediate 1": ["O -0.603 0.186 -2.085", "Si -1.672 0.585 -0.777", "Si -0.840 1.526 1.214", "Si -3.968 0.068 -0.842", "Si -2.135 2.850 -1.689", "F -1.310 -1.110 -0.223", "C 3.456 0.876 2.591", "C 2.688 -0.026 1.673", "O 2.510 0.241 0.481", "O 2.200 -1.098 2.253", "O 1.674 -0.872 -1.696", "O 0.493 -2.597 0.960", "O 1.597 -3.409 -1.374", "H -0.477 0.880 -2.748", "H -0.264 0.574 2.204", "H -1.961 2.236 1.897", "H 0.202 2.557 0.940", "H -4.770 1.269 -0.468", "H -4.365 -0.282 -2.238", "H -4.424 -1.056 0.027", "H -3.111 2.900 -2.829", "H -0.935 3.592 -2.206", "H -2.729 3.760 -0.658", "H 1.161 -3.349 -0.488", "H 4.097 1.555 2.017", "H 4.046 0.290 3.310", "H 2.725 1.472 3.163", "H 0.965 -3.870 -1.947", "H 1.629 -1.898 -1.640", "H 1.974 -0.522 -0.794", "H -0.218 -2.031 0.563", "H 0.053 -3.164 1.612", "H 0.729 -0.491 -1.866", "H 1.581 -1.644 1.664"], "saddle 2": ["O 0.331 -0.519 -0.959", "Si 1.490 0.658 -1.088", "Si 0.937 2.752 -0.149", "Si 3.671 -0.176 -0.699", "Si 1.739 0.220 2.487", "F 1.463 0.964 -2.712", "C -4.074 0.909 -2.234", "C -2.839 0.603 -1.444", "O -2.048 -0.288 -2.005", "O -2.576 1.143 -0.367", "O 0.826 -2.705 0.516", "O -1.327 0.144 1.686", "O -1.661 -2.385 1.613", "H 0.517 -1.345 -0.436", "H 0.729 3.723 -1.264", "H 2.079 3.243 0.662", "H -0.294 2.739 0.675", "H 3.645 -1.630 -0.400", "H 4.344 0.544 0.407", "H 4.460 0.034 -1.944", "H 2.544 -1.057 2.273", "H 1.395 0.007 3.953", "H 2.880 1.199 2.654", "H 1.164 -3.488 0.052", "H -3.781 1.383 -3.184", "H -4.595 -0.028 -2.482", "H -4.736 1.577 -1.672", "H -1.173 -0.396 -1.512", "H 1.517 -2.459 1.158", "H -1.499 -0.875 1.652", "H -0.283 0.279 1.748", "H -1.690 0.541 0.829", "H -2.348 -2.644 0.978", "H -0.806 -2.666 1.206"], "the products' complex": ["O 0.467 -2.171 0.066", "Si 1.326 -1.732 1.393", "Si 2.577 0.246 1.093", "Si -0.124 -1.793 3.258", "Si -2.020 1.291 1.350", "F 2.456 -2.899 1.655", "C 0.572 3.436 -1.334", "C 0.311 2.034 -1.800", "O -0.959 1.690 -1.762", "O 1.207 1.275 -2.174", "O -2.256 -2.320 -0.409", "O -1.608 -0.699 -2.548", "O 1.098 -1.411 -2.369", "H 0.773 -1.916 -0.856", "H 1.687 1.424 0.967", "H 3.444 0.426 2.288", "H 3.440 0.141 -0.112", "H -1.521 -2.047 2.822", "H 0.299 -2.869 4.193", "H -0.070 -0.493 3.974", "H -1.563 2.695 1.234", "H -2.487 1.044 2.738", "H -3.137 1.035 0.410", "H -1.321 -2.310 -0.103", "H 0.333 3.498 -0.260", "H -0.092 4.137 -1.860", "H 1.622 3.707 -1.494", "H -0.899 0.372 1.054", "H -2.772 -1.982 0.339", "H -1.966 -1.211 -1.782", "H -0.754 -1.138 -2.737", "H -1.144 0.732 -2.069", "H 1.881 -1.766 -2.816", "H 1.204 -0.425 -2.345"]}, "run_times": ["search by a learned potential (OrbMol-v2) plus a model of solvation (34 atoms): 602 s on 32 vCPUs (AMD EPYC).", "convergence of saddles, with the descents to their ends, by B3LYP-D4 in C-PCM water, in PySCF, 11 runs (34 atoms): 141 to 1,989 s each on 16 vCPUs (AMD EPYC, Intel Xeon).", "relaxation of the lowest candidates by B3LYP-D4 in C-PCM water, in PySCF, 3 runs (34 atoms): 604 to 827 s each on 16 vCPUs (AMD EPYC).", "vibrations by B3LYP-D4 in C-PCM water, in PySCF, 5 runs (34 atoms): 949 to 1,345 s each on 32 vCPUs (AMD EPYC, Intel Xeon).", "def2-TZVPD single points in PySCF, in four functionals in SMD water, and in ωB97M-V also in C-PCM and a vacuum, 8 runs (34 atoms): 750 to 1,210 s each on 8 vCPUs (AMD EPYC, Intel Xeon).", "search by a learned potential (OrbMol-v2) plus a model of solvation, 3 runs (12 to 19 atoms): 21 to 799 s each on 16 vCPUs (AMD EPYC, Intel Xeon).", "relaxation of the lowest candidates by B3LYP-D4 in C-PCM water, in PySCF, 5 runs (2 to 19 atoms): 12 to 205 s each on 4 vCPUs (AMD EPYC, Intel Xeon).", "vibrations by B3LYP-D4 in C-PCM water, in PySCF, 2 runs (15 to 19 atoms): 125 to 214 s each on 16 vCPUs (AMD EPYC).", "search by a learned potential (OrbMol-v2) plus a model of solvation, 2 runs (2 to 5 atoms): 11 to 16 s each on 4 vCPUs (AMD EPYC).", "vibrations by B3LYP-D4 in C-PCM water, in PySCF, 3 runs (2 to 12 atoms): 7 to 212 s each on 4 vCPUs (AMD EPYC).", "def2-TZVPD single points in PySCF, in four functionals in SMD water, and in ωB97M-V also in C-PCM and a vacuum, 5 runs (2 to 19 atoms): 11 to 358 s each on 4 vCPUs (AMD EPYC)."]}